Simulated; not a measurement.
{"fragment": "SiIN(CH3)2", "formula": "SiC2H6NI", "face": "Mo₅Si₃(110)", "about": "Part of a network of reactions for the thermal atomic layer deposition of Mo5Si3 on itself. The slab was cut from the crystal at rev-vdW-DF2's lattice (a = 9.661, c = 4.905 Å), and is 6.8 Å thick, with its lowest 39% of atoms held and Si outermost. In rev-vdW-DF2 it had the lowest surface energy of 18 endings of 3 low-index faces that aren't polar, each in its smallest cell, at chemical potentials midway between those of the film's equilibria with its two neighbouring solids. In rev-vdW-DF2's tests of this slab with Cl, CO and an adatom, a finer k-mesh than the energies' moved an energy of adsorption by up to 0.01 eV (0.7%), a wider cell (where the site was the same) by 0.010 eV (0.5%), and more held layers by 0.11 eV (5.8%), where the percentages are of those energies' mean size.", "method": "Plane-wave PAW DFT. rev-vdW-DF2 made the structures and vibrations, from starts that learned potentials proposed, and r²SCAN+rVV10, optB88-vdW and RPBE are single points on those structures. optB88-vdW is close kin to rev-vdW-DF2, so their agreement shows little, and RPBE has no dispersion, so it binds large fragments too weakly. A star marks what is adsorbed. Each fragment is alone in its cell on a clean face, where a film that grows is crowded and rough. Energies are electronic, with no zero-point energy unless they say so. The slab is Mo30Si24, with its lowest 21 atoms held, in a cell of 1.01 nm² by 25 Å, with a dipole correction. Its k-mesh is 2×2 shifted for structures and 3×3 for energies, which are extrapolated from a Gaussian smearing of 0.2 eV. Each energy had a search for lower electronic states. rev-vdW-DF2's also tested for a magnet, and the other methods have spin only where it found one. Free molecules and solids were relaxed in rev-vdW-DF2 too, in cells and meshes of their own, and each method has one cutoff for them and the slab. Atoms count as bonded within 1.22 times the sum of their covalent radii plus 0.1 Å, and hollows of different stacking aren't told apart. Wavenumbers are with the slab held still, so by the reduced mass the stretch of a bond to one of its atoms is too low, by up to about half where that atom is much the lighter.", "search": "The learned potential PET-MAD relaxed 112 starts, which were made by docking it at random sites. It then tried 96 changes to the lowest. Another learned potential relaxed 144 more starts. DFT relaxed 5 of the proposed structures.", "known_errors": ["Against 9 binding energies of H, O and small molecules on Ru, Rh and Ir, derived from measurements, the mean absolute error was 0.33 eV (29% of the mean size) in rev-vdW-DF2, 0.49 (43%) in r²SCAN+rVV10, 0.33 (29%) in optB88-vdW and 0.29 (25%) in RPBE. In rev-vdW-DF2, all of them were too strong. RPBE's error is mostly that of NH₃ and two alkanes, which it binds too weakly or not at all. In rev-vdW-DF2, 7 differences between them of over 0.2 eV (0.61 on average) were 25% off, and 100% had the right sign. So rev-vdW-DF2 missed our pass mark (0.2 eV and 25%, with differences under 50% off and 85% right in sign). Trends between faces are barely tested. No measured case had a halogen, a precursor or a large ligand, or was on Mo or a compound.", "A random 75 early fragments were searched again, about three times as hard and from another seed. In rev-vdW-DF2 that found a state over 0.1 eV lower (3% of a mean formation energy) in 6 of them, by at most 0.8 eV. The larger ones among them had had about 50 to 65 starts on PET-MAD, where later ones have 112."], "first_starts_that_became_something_else_on_PET-MAD": {"SiN(CH3)2* + I*": 26, "N(CH3)2* + I* + Si*": 4}, "formation_energy_eV": {"reaction": "2 CH4(g) + NH3(g) + SiH4(g) + HI(g) → SiIN(CH3)2* + 5 H2(g)", "rev-vdW-DF2": -0.65, "r²SCAN+rVV10": -0.42, "optB88-vdW": -0.72, "RPBE": 1.04, "range": "1.76 eV, 249% of their mean size (0.30 eV without RPBE)", "signs": "differ, but only by RPBE's"}, "in_rev-vdW-DF2": {"bonded": "Si to 2 Mo", "bonds_to_the_slab_Å": {"Si10–Mo(s)": [2.5, 2.5]}, "own_bonds_Å": {"C1–N5": 1.46, "N5–C6": 1.46, "N5–Si10": 1.76, "Si10–I11": 2.55}, "bader_charge_e": -0.19, "bader_charges_e": {"C1": 0.33, "N5": -1.4, "C6": 0.33, "Si10": 1.03, "I11": -0.51}, "work_function_eV": {"clean": 4.92, "with_it": 4.9}, "d_band_centre_of_the_bonded_atoms_when_clean_eV": -0.32, "largest_move_of_a_slab_atom_Å": 0.14, "wavenumbers_cm-1": "18 24 57 64 91 109 159 179 197 199 292 315 357 405 631 942 1033 1064 1111 1131 1230 1380 1404 1409 1423 1430 1448 2874 2879 2932 2938 2980 2981", "poses_and_their_eV_above_it_on_the_structures_mesh": [["Si to 2 Mo", 0.0], ["N to 1 Si; Si to 1 Mo and 2 Si", 0.02], ["Si to 2 Mo", 0.03], ["N to 1 Mo; Si to 2 Mo and 1 Si", 0.14], ["N to 1 Mo; Si to 1 Mo and 2 Si", 0.23]], "structure_Å": "C1 0.00 0.00 2.81; H2 -0.30 0.32 3.83; H3 0.83 -0.72 2.91; H4 0.37 0.89 2.28; N5 -1.11 -0.61 2.09; C6 -1.62 -1.78 2.80; H7 -0.82 -2.53 2.91; H8 -2.45 -2.23 2.25; H9 -1.98 -1.51 3.81; Si10 -2.21 0.40 1.16; I11 -3.61 1.71 2.84; Mo(s) -1.42 1.59 -0.89; Mo(s) -3.34 -0.47 -0.89"}, "run_times": ["a search for a fragment's poses with the learned potential PET-MAD (65 atoms): 425 s on 16 vCPUs (Intel Xeon).", "relaxations with a learned potential, and not DFT (65 atoms): 26 s on one shared H100.", "rev-vdW-DF2 relaxation of a slab, 6 runs (54 to 65 atoms): 20 to 256 s each on 16 vCPUs (AMD EPYC, Intel Xeon).", "rev-vdW-DF2 single point on a slab, with a search for lower electronic states, 4 runs (54 to 65 atoms): 17 to 598 s each on 16 vCPUs (AMD EPYC, Intel Xeon).", "r²SCAN+rVV10 single point on a slab, with a search for lower electronic states, 2 runs (54 to 65 atoms): 51 to 122 s each on 16 vCPUs (AMD EPYC).", "optB88-vdW single point on a slab, with a search for lower electronic states, 2 runs (54 to 65 atoms): 36 to 41 s each on 16 vCPUs (Intel Xeon).", "RPBE single point on a slab, with a search for lower electronic states, 2 runs (54 to 65 atoms): 24 to 41 s each on 16 vCPUs (AMD EPYC, Intel Xeon).", "rev-vdW-DF2 force constants of an adsorbate by finite differences in the DFT code, 2 runs (65 atoms): 313 to 482 s each on 16 vCPUs (AMD EPYC, Intel Xeon)."]}